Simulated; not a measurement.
{"formula": "Cs3Np2Br9", "space_group": "R-3c", "property": "Bader charges", "method": {"name": "r²SCAN+U (U = 1 eV on Np), with Bader's analysis of the density", "program": "our DFT code", "known_error": "In our tests on over 100 crystals, our DFT code's and VASP's mean charges of an element differed by 0.01 e in the median, and by about 0.3 e at most, in perchlorates, where our DFT code's match a calculation with all the electrons."}, "notes": ["A Bader charge is not an oxidation state: in a salt it's usually smaller, and in an alloy it also counts how the atoms share the space.", "Our own script averages the atoms' charges, and gives any maximum of the density on a bond between two like atoms of a non-metal or metalloid to those atoms.", "The values leave out spin–orbit coupling.", "The remaining notes are on the crystal's structure and ground state.", "The ground state's moments on neptunium are the spins alone, without the orbital moments that spin–orbit coupling brings. The real moments on neptunium, and their order, may be quite different, or they may vanish.", "r²SCAN+U can choose the wrong magnetic order, or give one to a crystal that really has none."], "values": {"mean_charges_e": {"Cs": 0.88, "Np": 1.96, "Br": -0.73}, "mean_basin_volumes_Å3": {"Cs": 42.1, "Np": 22.3, "Br": 42.5}}, "structure": {"cell": {"a": 13.986, "c": 19.688}, "sites": [["Cs", "18e", 0.3351, 0, 0.25], ["Np", "12c", 0, 0, 0.1468], ["Br", "18e", 0.8424, 0, 0.25], ["Br", "36f", 0.0097, 0.1848, 0.4171]], "relaxed_in": "r²SCAN+U (U = 1 eV on Np)", "starting_structure": "a calculated one from the Alexandria database"}, "ground_state": {"method": "r²SCAN+U", "program": "our DFT code", "energy_above_hull_meV_per_atom": 14, "magnetic_order": "antiferromagnetic"}, "run_times": {"this_property": ["Our DFT code, r²SCAN+U single point with Bader charges (28 atoms, 50 k-points, spin-polarised): 2.7 min on 16 vCPUs (Intel Xeon)."]}}